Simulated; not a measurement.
{"formula": "HfRh5Ga4", "space_group": "P4/mmm", "property": "optical response and colour of a metal", "method": {"name": "r²SCAN", "program": "dft", "known_error": "In our tests on 21 metals, its reflectance near 633 nm missed the measured one by 4 percentage points in the median, but by 19 to 28 in copper, TiN and AuAl₂, and in an earlier test by 38 in VN."}, "notes": ["The spectrum is that of independent particles, without local fields or spin–orbit coupling. The free electrons' damping isn't calculated, but taken as 0.1 eV. The transitions between bands are smeared by 0.1 eV, and their lifetimes, which would smooth peaks and dips, are left out.", "A reflectance is a flat surface's at normal incidence, and the colour is that of its mirror reflection in daylight. They and ε are means over polarisations. The film is free-standing and has that mean ε, and the sunlight is AM1.5G. The sphere is far smaller than the wavelength, and a value for a range is a mean over photon energy.", "The lowest plasmon is taken as the first energy at which ε₁ rises through zero with an ε₂ under 2, or under 5 if that zero is sharp. The strongest peak of energy loss can lie far higher. Over 8 eV ε₁ often grazes zero, so the plasmon can be many eV wide, and another zero could have counted. Its energy hasn't been tested against measurement."], "structure": {"cell": {"a": 2.987, "c": 15.937}, "sites": [["Hf", "1a", 0, 0, 0], ["Rh", "1d", 0.5, 0.5, 0.5], ["Rh", "2h", 0.5, 0.5, 0.1192], ["Rh", "2h", 0.5, 0.5, 0.3116], ["Ga", "2g", 0, 0, 0.2123], ["Ga", "2g", 0, 0, 0.4047]], "relaxed_in": "r²SCAN", "starting_structure": "a calculated one from the Alexandria database"}, "values": {"unscreened_plasma_energy_of_free_electrons_eV": 4.28, "least_unscreened_plasma_energy_over_polarisations_eV": 3.93, "polarisation_of_plasmon_and_onset": "across c", "lowest_plasmon_eV": 20.0, "interband_onset_eV": null, "reflectance_percent": {"450 nm": 48, "550 nm": 49, "633 nm": 50, "650 nm": 51}, "permittivity_at_633_nm": {"ε1": 2.5, "ε2": 17}, "interband_ε2": {"0.5 eV": 35, "0.75 eV": 26, "1 eV": 27, "1.25 eV": 32, "1.5 eV": 23, "2 eV": 17, "3 eV": 13, "5 eV": 7.0}, "colour_CIELAB": {"L*": 75, "a*": 0, "b*": 2, "C*": 2}, "sunlight_absorbed_by_an_opaque_piece_percent": 46, "daylight_through_a_10_nm_film_percent": 26, "width_of_hyperbolic_range_eV": 0.0, "absorption_of_a_small_sphere_in_water_um2_per_um3": {"400 to 700 nm": 15, "700 to 1350 nm": 5.4}, "mean_interband_ε2_from_800_to_2500_nm": 28}, "ground_state": {"method": "r²SCAN", "program": "dft", "energy_above_hull_meV_per_atom": 51, "magnetic_order": "none"}, "notes_on_the_results": {"notes": ["The free electrons' plasma energy is 4.28 eV (4.5 across c and 3.9 along c). The plasmon is given for light polarised across c, where the crystal conducts best. That polarisation's ε₁ first rises through zero at 0.85 eV, but with an ε₂ of 23 that is too damped to count as a plasmon. The lowest zero that is sharp, or has little loss, is the plasmon at 20.00 eV.", "Up to 8 eV, the mean ε₂ of the transitions between bands has local peaks of 32 at 1.2 eV and 10 at 6.2 eV. For light polarised across c, the ε₂ of the transitions between bands is already over 1 at 0.3 eV, the lowest energy that is looked at, so no onset is given. A clear window, in which it stays under 1 just above the plasmon, is looked for only where the plasmon lies under 5 eV.", "At 633 nm, by axis, ε is 5.0 + 19i across c and −2.5 + 14i along c. Depending on the polarisation, it reflects 49% across c and 52% along c, a contrast of 3 points.", "Between 0.5 and 5 eV, a small sphere of it in water absorbs with its most prominent peak at 4.72 eV, where its cross-section for each volume is 49 μm² per μm³ and ε is 1.2 + 7.0i for the polarisation that absorbs most. The sphere's plasmon needs ε₁ near −3.5 and a small ε₂.", "From 1.23 eV to 2.86 eV, ε₁ is negative for one polarisation and positive for another, and that is the widest of several such stretches. But to count as hyperbolic it has to be larger in size than ε₂ in both, and no such range is 0.05 eV wide. Within that stretch it comes nearest at 1.76 eV, where ε is 5.9 + 19i across c and −7.8 + 14i along c."]}, "run_times": {"this_property": ["r²SCAN single point with independent-particle optics (10 atoms, 400 k-points, 158 bands, k·p interpolation between the k-points): 2.6 min on 4 vCPUs (AMD EPYC)."]}}